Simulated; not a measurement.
{"formula": "AgFeO2", "space_group": "R-3m", "property": "altermagnetism and spin splitting", "method": {"name": "r²SCAN+U (U = 2.5 eV on Fe)", "program": "dft", "known_error": "Its classing of a given order agreed with a second analysis for all 137 antiferromagnets in our tests, so it is as sure as the calculated order and structure."}, "notes": ["These values belong to the calculated collinear order, which may well not be the real one, and another order would have others.", "The remaining notes are on the crystal's structure and ground state.", "In our tests on oxides, the gap in r²SCAN with a U missed measured ones by 0.5 eV on average, and was about as often too wide as too narrow.", "r²SCAN+U can choose the wrong magnetic order, or give one to a crystal that really has none."], "caution": "The crystal's structure or ground state is in some doubt; see the notes after the results.", "values": {"is_altermagnet": false, "largest_spin_moment_within_a_sphere_μB": 4.01}, "structure": {"cell": {"a": 3.043, "c": 18.672}, "sites": [["Ag", "3a", 0, 0, 0], ["Fe", "3b", 0, 0, 0.5], ["O", "6c", 0, 0, 0.1118]], "relaxed_in": "r²SCAN+U (U = 2.5 eV on Fe)", "starting_structure": "a measured one from the Crystallography Open Database"}, "ground_state": {"method": "r²SCAN+U", "program": "dft", "energy_above_hull_meV_per_atom": 0, "magnetic_order": "antiferromagnetic"}, "notes_on_the_results": {"notes": ["In the calculated order, spins are opposed in 1/3 of the Fe–Fe pairs at 3.04 Å. The real crystal's pattern can be another.", "It isn't an altermagnet, since a translation takes one spin's atoms to the other's, which makes the two spins' bands the same at every k-point. None of the orders that were searched is one.", "The remaining notes are on the crystal's structure and ground state.", "In its magnetic order, a distortion strains the crystal by up to 0.2%, which is averaged out in the structure that is given."]}}